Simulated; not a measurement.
{"formula": "Sc3Co2Si3", "space_group": "Cmcm", "property": "barrier to an atom's migration", "of": {"atom": "Sc", "mechanism": "interstitial", "path": "the easiest"}, "method": {"name": "r²SCAN in a supercell, on paths from nudged elastic bands in the learned potential PET-OMat", "program": "The DFT code, with UPET 0.3.1 and ASE 3.30 for the paths", "known_error": ""}, "notes": ["The barrier is the least energy, above the lowest form of one isolated interstitial, at which the hops that were found join into an endless path. The energy to make the interstitial, its binding to other defects, and zero-point motion are left out.", "The supercell has 96 atoms and repeats every 9.8 Å, with the crystal's lattice held. The interstitial is neutral, since the crystal is a metal.", "The potential's own figures, the hops' lengths and the size corrections come from structures that the learned potential PET-OMat relaxed and DFT didn't. The potential was trained on PBE.", "Each energy has its own size correction, for the strain between the defect and its periodic copies, which the potential finds in a cell of 192 atoms.", "PET-OMat takes no spins as input, and learned mostly from parallel ones.", "The search follows a limited number of forms and hops, and can miss a lower path.", "Fixed settings of the search for hops, unless a run says otherwise: BFGS relaxes the defect's forms to 0.015 eV/Å or for 150 steps, whichever comes first. Each hop is first relaxed halfway along, in up to 5 of the roomiest ways past the atoms in between. Only hops that may bear on a barrier, and a few more, get a band, by one of those ways. Another way gets one only if its middle lies below that band's top, so a lower way can be missed. A band starts with 5 to 9 images between its ends, and has springs of 1 eV/Å² and the improved tangent. FIRE moves it to 0.3 eV/Å or for 25 steps, and then, with its top image climbing and looser limits for the others, to 0.04 eV/Å or for 80 steps. A band that passes a resting place is split there. A top image that hasn't settled is then moved on its own, by BFGS. A hop is given up if its ends relax to other places, if over 0.12 eV/Å is left on its top image, or if an atom jumps over 2.2 Å between images. In a larger cell BFGS relaxes each form and saddle to 0.01 eV/Å or for 110 steps, with a saddle kept from moving along its unstable mode, or along its band if none is found. It counts as lost there if its fastest atom's distance to one of its 4 nearest neighbours changes by over 0.3 Å. Any band still running 120 minutes into the search is stopped, and so is any relaxation at 180 minutes.", "Fixed settings of the denser bands in PET-OMat: up to 12 hops that still have no saddle, and may decide the easiest path or the barrier that was asked for, get such bands from two starts, and keep the lower. Those have 7 to 35 images between their ends, whatever number the run has set, and springs of 5 eV/Å². FIRE moves them whole for up to 250 steps, and only then do their top images climb, by BFGS. They are given up 220 minutes into the search, and in this potential the search's other two limits on time are 180 minutes longer than usual.", "Fixed settings of DFT's correction of a hop: it takes up to 10 quasi-Newton steps, which start from the potential's force constants and move no atom over 0.2 Å. They end once the next is predicted to change the energy by under 0.02 eV, or 0.06 after the last that is allowed, and that change is added. A saddle whose first forces reach 0.15 eV/Å (rms) is also tested by a step off it, if any step is left.", "The remaining notes are on the crystal's structure and ground state.", "r²SCAN puts the magnetic metals Cr, Fe and Co too low in energy beside many of their compounds, so one that has been made can seem unstable, most of all where that element is among its competing phases.", "r²SCAN can give a metal moments that are too large, or that the real one lacks, and can choose the wrong order."], "caution": "Some of these results are doubtful; see the notes after them.", "structure": {"cell": {"a": 3.945, "b": 9.818, "c": 12.856}, "sites": [["Sc", "4c", 0, 0.14, 0.25], ["Sc", "8f", 0, 0.4189, 0.1121], ["Co", "8f", 0, 0.2874, 0.5843], ["Si", "4c", 0, 0.8347, 0.25], ["Si", "8f", 0, 0.1153, 0.0404]], "relaxed_in": "r²SCAN", "starting_structure": "a calculated one from the Materials Project"}, "values": {"barrier_eV": 0.2, "path_crosses_the_crystal": "along a", "hops_calculated_in_DFT": [{"between": "two like interstitial sites", "atoms_move_by_Å": [2.08, 2.07], "saddle_above_the_lowest_form_eV": 0.2}], "neighbours_of_the_atom_that_moves_farthest": {"at_the_limiting_saddle": "2 Co at 2.54 Å, 4 Si at 2.56 to 2.94 Å and 4 Sc at 2.62 to 2.92 Å", "nearest_other_atom_there": "Sc at 3.68 Å", "nearest_Co_there_had_they_not_moved": "2.48 Å", "nearest_Co_when_it_is_on_its_lattice_site": "4 at 2.99 Å"}, "size_correction_in_the_barrier_eV": 0.0, "by_the_learned_potential_alone": {"barrier_eV": 0.17, "energies_along_the_limiting_hop_without_size_correction_eV": [0.0, 0.06, 0.14, 0.17, 0.15, 0.07, 0.0], "limiting_hop_bows_by_Å": 0.0}}, "ground_state": {"method": "r²SCAN", "program": "dft", "energy_above_hull_meV_per_atom": 5, "magnetic_order": "antiferromagnetic", "kind_of_order_is_decided_in_this_method": false}, "notes_on_the_results": {"notes": ["As the potential relaxes it, without DFT, the interstitial is at (0.50, 0.07, 0.25), with 2 Co at 2.55 Å, 4 Sc at 2.64 Å and 3 Si at 2.65 to 2.96 Å.", "The supercell's net moment is 0.8 μB with the interstitial at rest, and 3.4 at the saddle. Each was started from one pattern of spins, and other states of the spins or orbitals, which weren't searched, could shift the barrier.", "On the potential's interstitial and saddle, r²SCAN found forces of 0.10 eV/Å (rms). Relaxing them in r²SCAN moved atoms by up to 0.09 Å. That took 1 step for the interstitial and 1 step for the saddle.", "Of 6 candidate hops, the potential has a finished band for each. With no correction for the cell's size, it has the limiting hop's top at 0.17 eV. The lowest hops that this calculation left to the potential are one in which 2 atoms move together, by 4.29 and 2.34 Å, with its top at 2.64 eV; one of 5.29 Å along ⟨110⟩, at 2.65 eV by a path that bows 3.2 Å; one in which 2 atoms move together, by 4.59 and 4.30 Å, at 2.65 eV by a path that bows 2.1 Å.", "By the potential alone, on structures that it relaxed and with its size corrections, joining hops into one network in the ab plane takes 2.4 eV more than its own easiest path. The search sought no hop to a further resting place, which the potential alone puts 1.32 eV above the lowest form in the cell of 96 atoms. That is below the potential's own top for that network's highest hop, so a path by way of it might be lower.", "Joining hops into one network in all three directions takes 2.92 eV, by a calculation that rests partly on structures which only the potential relaxed. As the potential relaxes it, the path of the 2.92 eV hop bows 2.3 Å, so there may be other ways between its ends, which weren't followed.", "In the supercell the potential has 0.17 eV for the saddle that limits its own easiest path, and on the same structures, with no atom moved, a second potential, MACE-MPA-0, has 0.04 eV.", "The remaining notes are on the crystal's structure and ground state.", "The magnetic order is undecided, since the lowest states are too close to rank with confidence."]}, "run_times": {"this_property": ["The learned potential PET-OMat, relaxations and nudged elastic bands for an interstitial's hops, then single points of the smaller cell in MACE-MPA-0 (97 atoms, at least 6 paths, minima and saddles relaxed again with 193 atoms): 78 min on 16 vCPUs (AMD EPYC).", "The learned potential PET-OMat, finite-difference Hessian to precondition DFT's steps, 2 runs (97 atoms): 55 to 57 s each on 4 vCPUs (Intel Xeon).", "r²SCAN single point, 4 runs (97 atoms, 54 k-points, spin-polarised): 3.9 to 7.7 min each on 16 vCPUs, summing to 26 min.", "Together these used 28 vCPU-hours."]}}